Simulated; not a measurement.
{"formula": "ScInCrF6", "space_group": "C2", "property": "magnetic ordering temperature, exchange couplings and magnons", "method": {"name": "r²SCAN+U (U = 1 eV on Cr) fit to collinear orders' energies, with a classical Monte Carlo", "program": "The DFT code and UppASD 6.0.2", "known_error": "On oxides and fluorides with a U it was mostly too low, and came within a quarter of the measured ordering temperature for 7 of 9 in our first test but only 1 of 11 in a second, where it gave 0.1 to 2 times the measured one, and it was far too high for a ferromagnetic iodide."}, "notes": ["These values belong to the calculated collinear order, which may well not be the real one, and another order would have others.", "The couplings are from the energies of collinear orders, with the relaxed crystal held. 20 runs were made, in cells of up to 36 atoms. The k-meshes have 16 to 36 points.", "The model leaves out anisotropy, which can hold a collinear order against a small gain.", "The Curie–Weiss temperature is much rougher than an ordering temperature, and can have the wrong sign where couplings compete.", "A coupling's neighbours are the number of such pairs that an atom of its first site has, on average.", "With the same couplings, quantum spins S would have mean-field and Curie–Weiss temperatures (S + 1)/S times as large as these classical ones.", "With a U the couplings and magnons may still be too strong. Classical spins order too low, which can hide that in the temperature.", "The remaining notes are on the crystal's structure and ground state.", "In our tests on five chlorides and bromides, the gap in r²SCAN with a U was up to 1.5 eV too narrow. We have tested no fluoride, whose gap may be several eV too narrow.", "r²SCAN+U can choose the wrong magnetic order, or give one to a crystal that really has none."], "caution": "The crystal's structure or ground state is in some doubt; see the notes after the results.", "values": {"curie_temperature_K": null, "mean_field_temperature_K": null, "curie_weiss_temperature_K": 0.52, "model_keeps_the_order": false, "magnon_bandwidth_meV": null, "mean_spins_with_what_they_induce_μB": {"Cr": 4.0}, "chief_couplings": [{"pair": "Cr–Cr", "distance_Å": 5.56, "neighbours": 4, "J_meV": -0.02}, {"pair": "Cr–Cr", "distance_Å": 5.78, "neighbours": 2, "J_meV": 0.02}, {"pair": "Cr–Cr", "distance_Å": 5.81, "neighbours": 2, "J_meV": 0.04}, {"pair": "Cr–Cr", "distance_Å": 7.97, "neighbours": 4, "J_meV": 0.0}, {"pair": "Cr–Cr", "distance_Å": 8.06, "neighbours": 4, "J_meV": 0.02}, {"pair": "Cr–Cr", "distance_Å": 8.11, "neighbours": 2, "J_meV": 0.01}, {"pair": "Cr–Cr", "distance_Å": 8.28, "neighbours": 2, "J_meV": 0.01}]}, "structure": {"cell": {"a": 5.813, "b": 9.477, "c": 5.778, "beta": 91.19}, "sites": [["Sc", "2a", 0, 0, 0], ["In", "2b", 0, 0.6815, 0.5], ["Cr", "2a", 0, 0.3354, 0], ["F", "4c", 0.1276, 0.1732, 0.1802], ["F", "4c", 0.1447, 0.8662, 0.2223], ["F", "4c", 0.1945, 0.4795, 0.1631]], "relaxed_in": "r²SCAN+U (U = 1 eV on Cr)", "starting_structure": "a calculated one from the Alexandria database"}, "ground_state": {"method": "r²SCAN+U", "program": "dft", "energy_above_hull_meV_per_atom": 119, "magnetic_order": "ferromagnetic", "kind_of_order_is_decided_in_this_method": false}, "notes_on_the_results": {"notes": ["They are fitted to E = −Σ J e·e over pairs of unit vectors, so a positive J favours parallel spins. There are 7 couplings, out to 8.3 Å, which take in those of longer bonds. The fit misses the energies by 0.00 meV per spin, where those energies span 0.17 meV per spin.", "All of one atom's couplings add up to: Cr +0.14 meV.", "Cooled in UppASD, the model ends in a spiral with a period of about 8.3 Å, 0.02 meV per spin below this order. That gain is 22.2% of the cooled state's energy. In that state the Cr–Cr pairs at 5.56 Å that are parallel in this order have a mean cosine of −0.99, and the Cr–Cr pairs at 5.78 Å that are parallel in this order have a mean cosine of −0.50.", "In a classical Monte Carlo (UppASD) the cooled state orders at 0.36 K, against 0.67 K in mean field. Since that state isn't the collinear order that was calculated, neither of its temperatures is given as a value.", "The remaining notes are on the crystal's structure and ground state.", "The magnetic order is undecided, since the lowest states are too close to rank with confidence."]}, "run_times": {"this_property": ["r²SCAN+U single point, 6 runs (18 atoms, spin-polarised): from 28 s (32 k-points) to 40 s (36 k-points) on 4 vCPUs (AMD EPYC), summing to 3.4 min.", "r²SCAN+U single point, 14 runs (spin-polarised): from 16 s (18 atoms, 32 k-points) to 48 s (36 atoms, 18 k-points) on 16 vCPUs (AMD EPYC), summing to 6.8 min.", "UppASD, classical Heisenberg Monte Carlo temperature scan with the model's ground state (1 spin and 10 couplings per cell, supercells of some thousands of spins): 66 s on 16 vCPUs (Intel Xeon).", "Together these used 2.3 vCPU-hours."]}}